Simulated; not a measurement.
{"formula": "RaLu2F8", "space_group": "C2/m", "property": "spin–orbit splittings at the band edges", "method": {"name": "r²SCAN with spin–orbit coupling", "program": "dft", "known_error": "In our tests on 11 semiconductors with no atom heavier than tellurium, r²SCAN's split-off energies were typically 5% under the measured ones (in Carrier and Wei, arXiv:cond-mat/0403409), while its gaps are usually too narrow, and its spin splittings have had only one test against measurement (Sakano et al., arXiv:1205.3005)."}, "notes": ["The bands, and so the gap, were made self-consistent with spin–orbit coupling, with no atom moved.", "The crystal has an inversion, which with time reversal keeps every level twofold, so no band's spins are split.", "r²SCAN puts lutetium's filled 4f level too high, so it may form the valence top here or mix into it, where a real crystal's doesn't.", "Coordinates of k are in the reciprocal axes of the conventional cell.", "The remaining notes are on the crystal's structure and ground state.", "Nearly all the compounds of Ra from which the hull is built are copies of like elements' compounds, so a missing competing phase is likelier than usual.", "r²SCAN puts Lu's filled 4f levels above fluorine's 2p band, so a fluoride's gap can be too narrow in r²SCAN. In our tests two Lu fluorides' gaps lay 1.2 to 1.3 eV under those with Y in place of Lu, against 0.2 to 0.3 in HSE06.", "The gap of a halide in r²SCAN is typically 25 to 35% too narrow, by our tests.", "With spin–orbit coupling a gap in r²SCAN is usually too narrow, so it needn't be nearer the real one than the gap without."], "values": {"r²SCAN_gap_without_the_coupling_eV": 7.41, "r²SCAN_gap_with_the_coupling_eV": 6.98, "valence_top_at": "zone-boundary point k = (0, 1, 0)", "conduction_bottom_at": "Γ", "valence_spin_splitting_meV": 0, "valence_spin_splitting_coefficient_α_eV_Å": 0, "conduction_spin_splitting_meV": 0, "conduction_spin_splitting_coefficient_α_eV_Å": 0}, "structure": {"cell": {"a": 6.912, "b": 10.515, "c": 4.259, "beta": 98.4}, "sites": [["Ra", "2a", 0, 0, 0], ["Lu", "4h", 0, 0.3253, 0.5], ["F", "4g", 0, 0.2673, 0], ["F", "4i", 0.4003, 0, 0.2328], ["F", "8j", 0.1873, 0.1432, 0.5564]], "relaxed_in": "r²SCAN", "starting_structure": "a guess, made by putting other elements into another crystal's structure, with its cell estimated from like compounds, by learned potentials and a fit to DFT's volumes"}, "ground_state": {"method": "r²SCAN", "program": "dft", "energy_above_hull_meV_per_atom": 0, "magnetic_order": "none"}, "notes_on_the_results": {"notes": ["Without the coupling, neither edge is a threefold level that lies clear of the other bands, so no split-off energy is given."]}, "run_times": {"this_property": ["r²SCAN+SOC single point with band energies (11 atoms, 72 k-points, with a search for the band edges over many further k-points): 2.6 min on 16 vCPUs (Intel Xeon)."]}}